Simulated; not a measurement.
{"formula": "La2YMg2", "space_group": "Cmmm", "property": "relaxed structure and formation energy", "method": {"name": "r²SCAN", "program": "dft", "known_error": "On alloys and other crystals with few anions or none in our tests, it missed measured formation enthalpies by 0.05 eV per atom and volumes by 1.5% on average. Its competing phases and elements may have used any of our builds. Put on one zero, their energies agreed within 0.13 meV per atom in nine of ten, but about one magnetic run in fifty ended in another state."}, "notes": ["DFT took every step of the relaxation. No distortion of lower symmetry was looked for, except any that an order of spins or orbitals brings, so the crystal may be unstable against one.", "The hull is built from a list of measured and predicted phases of these elements, in the same method. Most of those were relaxed by a learned potential and then loosely by DFT, which in a few left the potential's cell as it was.", "In our tests the cohesive energies of 22 transition metals missed by 0.4 eV per atom on average, and a compound carries its elements' errors in proportion.", "The states at the Fermi level are averaged over about 0.1 eV.", "The formation energy is relative to double hcp La, hcp Y (ferromagnetic in r²SCAN, unlike the real metal; the moments lower that metal by about 40 meV per Y atom) and hcp Mg.", "Our list of phases has no other structure of this formula, so none was compared."], "caution": "Some of these results are doubtful; see the notes after them.", "values": {"formation_energy_eV_per_atom": -0.031, "energy_above_hull_meV_per_atom": 69, "cohesive_energy_eV_per_atom": 3.11, "band_gap_eV": 0.0, "states_at_fermi_level_per_eV_per_atom": 0.84, "unenhanced_sommerfeld_coefficient_mJ_per_K2_per_mol_of_atoms": 1.98, "density_g_per_cm3": 4.49, "volume_Å3_per_atom": 30.75, "magnetic_order": "none", "dimensions_of_bonding": 3, "is_polar": false, "nearest_neighbours_Å": {"La–La": 3.24, "Y–Mg": 3.26}, "neighbours": {"La": "6 La (2 at 3.24, 2 at 3.82 and 2 at 3.90 Å), 4 Mg at 3.44 Å and 1 Y at 3.86 Å", "Y": "8 Mg at 3.26 Å, 4 Y (2 at 3.82 and 2 at 3.90 Å) and 2 La at 3.86 Å", "Mg": "4 Y at 3.26 Å, 4 La at 3.44 Å and 1 Mg at 3.54 Å"}, "lowest_mixture_of_other_formulas": [{"formula": "LaMg", "space_group": "Pm-3m", "share_of_atoms": 0.8, "formation_energy_eV_per_atom": -0.125, "structure_is_from": "the Materials Project"}, {"formula": "Y", "share_of_atoms": 0.2}], "energy_above_that_mixture_meV_per_atom": 69}, "structure": {"cell": {"a": 3.904, "b": 20.605, "c": 3.823}, "sites": [["La", "4i", 0, 0.1873, 0], ["Y", "2a", 0, 0, 0], ["Mg", "4j", 0, 0.414, 0.5]], "relaxed_in": "r²SCAN", "before_relaxation": {"source": "a calculated one from the Alexandria database", "space_group": "Cmmm", "cell": {"a": 3.882, "b": 20.909, "c": 3.792}, "sites": [["La", "4i", 0, 0.1851, 0], ["Y", "2a", 0, 0, 0], ["Mg", "4j", 0, 0.4144, 0.5]]}}, "notes_on_the_results": {"notes": ["Started from a learned potential's guess instead, DFT relaxes the crystal into another form, which isn't clearly lower.", "No lower state came from starting with parallel or opposed spins."]}, "run_times": {"relaxation_and_ground_state": ["The learned potential PET-MAD, first guess at the structure, which DFT may not use (5 atoms): 11 s on 4 vCPUs (AMD EPYC).", "r²SCAN single point, 24 runs: from 8 s (5 atoms, 200 k-points, light settings) to 45 s (10 atoms, 135 k-points, spin-polarised, light settings) on 4 vCPUs (Intel Xeon), summing to 7.5 min.", "r²SCAN single point, 3 runs (10 atoms, spin-polarised, light settings): from 7 s (144 k-points) to 13 s (120 k-points) on 16 vCPUs, summing to 27 s.", "r²SCAN relaxation, 2 runs (5 atoms, 288 k-points, spin-polarised, 8 steps): 11 to 14 s each on 16 vCPUs (AMD EPYC).", "r²SCAN relaxation, 3 runs (5 atoms): from 12 s (96 k-points, 4 steps) to 29 s (240 k-points, 5 steps) on 4 vCPUs (Intel Xeon), summing to 57 s.", "r²SCAN single point with band energies (5 atoms, 280 k-points, bands at 270 k-points): 21 s on 16 vCPUs (Intel Xeon).", "Together these used 54 vCPU-minutes."]}}